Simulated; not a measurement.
{"formula": "CsSmS2", "space_group": "P6_3/mmc", "property": "refractive index and optical absorption", "method": {"name": "r²SCAN+rVV10 by independent particles, moved to HSE06's gap, without excitons, local fields, phonons or spin–orbit coupling", "program": "our DFT code"}, "notes": ["The 4f electrons of Sm are held in the core, so every transition from or to them is missing, and the real crystal can absorb light below these onsets.", "The onsets share the error of HSE06's gap. In our tests on six semiconductors with 4f electrons in the core, HSE06's gap was narrower than the measured one, mostly an edge of absorption, by 0.35 eV on average and by up to 0.6.", "The remaining notes are on the crystal's structure and ground state.", "Sm is calculated as trivalent, with its 4f electrons held in the core, so their moment and levels are left out. Its PAW file is pslibrary's, regenerated with an added f projector that was set by agreement with VASP.", "Sm's empty 4f level may really lie below the conduction band, and narrow the gap.", "The gap in r²SCAN+rVV10 is usually too narrow, unless a real 4f level lies inside it."], "structure": {"cell": {"a": 4.144, "c": 16.063}, "sites": [["Cs", "2c", "1/3", "2/3", 0.25], ["Sm", "2a", 0, 0, 0], ["S", "4f", "1/3", "2/3", 0.5934]], "relaxed_in": "r²SCAN+rVV10", "starting_structure": "a calculated one from the Open Quantum Materials Database"}, "values": {"refractive_index_at_long_wavelengths": 2.18, "electronic_permittivity": 4.76, "refractive_index_at_589_nm": 2.28, "refractive_index_at_589_nm_by_polarisation": {"across c": 2.31, "along c": 2.23}, "birefringence_at_long_wavelengths": 0.064, "birefringence_at_589_nm": 0.08, "abbe_number": 15, "onset_of_direct_absorption_at_1_per_μm_eV": 3.57, "onset_above_band_gap_eV": 0.52, "onset_of_direct_absorption_at_10_per_μm_eV": 3.76, "direct_absorption_at_589_nm_per_μm": 0, "efficiency_of_an_ideal_solar_cell_0.5_μm_thick_by_direct_absorption_percent": 0.8}, "ground_state": {"method": "r²SCAN+rVV10", "program": "our DFT code", "energy_above_hull_meV_per_atom": 0, "magnetic_order_without_4f_moments": "none"}, "notes_on_the_results": {"notes": ["Every transition is moved up by 0.64 eV, which makes the least direct gap 3.57 eV, as in HSE06. The band gap in HSE06 is 3.06 eV, and without phonons nothing is absorbed between the two.", "The transition across r²SCAN+rVV10's least direct gap, at M, is allowed: its Kane energy 2|p|²/m is 2.35 eV, as a mean over polarisations (2.1 across c and 2.9 along c). That is summed over the 2 transitions within about 0.03 eV of the lowest.", "The polarisations' onsets lie close together: their spread, from where one reaches 1 per μm to where all do, is 0.01 eV.", "Up to 11 eV, the mean ε₂, smoothed, has peaks of 5.4 at 4.5 eV and 8.9 at 6.9 eV.", "Sunlight (AM1.5G) offers 1.6 mA/cm² above the band gap of 3.06 eV, of which a film 500 nm thick on a mirror, with no reflection at its front, absorbs 0.3 by direct transitions. With only the radiative loss of a perfect absorber with that gap, a film's efficiency would be 0.8%. With so indirect a gap a real film also absorbs with a phonon's help, as silicon does, and could be far more efficient."], "on_the_method": {"known_error": "We have no test with 4f electrons held in the core, and in our tests on 54 other crystals with direct gaps over 1.2 eV, it missed the refractive index measured below the gap by 3% on average."}}, "run_times": {"this_property": ["Our DFT code, HSE06 single point (8 atoms, 72 k-points): 23 s on 16 vCPUs (AMD EPYC).", "Our DFT code, r²SCAN+rVV10 single point with independent-particle optics, 2 runs (8 atoms, 98 k-points): 16 s (1 k-point for the optics, 29 empty bands) and 2.0 min (53 empty bands) on 4 vCPUs (AMD EPYC).", "Together these used 15 vCPU-minutes."]}}